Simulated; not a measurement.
{"formula": "Ce(AsO4)F", "space_group": "Pnma", "property": "large polarons", "method": {"name": "r²SCAN, by Fröhlich's model and Feynman's solution of it, from the band masses, the Born charges and the vibrations at Γ", "program": "dft", "known_error": "In our tests on six simple semiconductors and halides, the electrons' coupling lay within 20% of the value that follows from measurements in five (listed by Devreese, arXiv:cond-mat/0004497) and was half of it in CuCl (whose measured phonon we took from memory), and holes, edges of d or f bands and compounds of Pb, Bi or Po weren't tested."}, "notes": ["Spin–orbit coupling is left out. Where an edge is made of the levels of As, other than s levels, it can change that carrier's mass severalfold, and the other values change with the mass.", "A semilocal functional puts the empty 4f levels of Ce too low, which tends to make the screening too strong. An electron in those levels may really stay on one atom, which the model leaves out.", "Masses are in electron masses, at the polar phonons' energy from each band edge, and α is the Fröhlich coupling. The model leaves out short-range forces, which can trap a carrier whatever its α.", "The remaining notes are on the crystal's structure and ground state.", "The gap in r²SCAN is typically 20 to 30% too narrow, by our tests."], "caution": "Some of these results are doubtful; see the notes after them.", "structure": {"cell": {"a": 8.727, "b": 7.115, "c": 6.642}, "sites": [["Ce", "4c", 0.0462, 0.25, 0.1487], ["As", "4c", 0.3975, 0.25, 0.8238], ["O", "4c", 0.0213, 0.25, 0.4843], ["O", "4c", 0.2154, 0.25, 0.8995], ["O", "8d", 0.0703, 0.5679, 0.1639], ["F", "4c", 0.2923, 0.25, 0.2984]], "relaxed_in": "r²SCAN", "starting_structure": "a measured one from the Crystallography Open Database"}, "values": {"electron_frohlich_coupling": null, "electron_polaron_binding_meV": null, "electron_polaron_mass_m_e": null, "hole_frohlich_coupling": 4.54, "hole_polaron_binding_meV": 287, "hole_polaron_mass_m_e": 10, "mean_longitudinal_polar_phonon_meV": 59}, "ground_state": {"method": "r²SCAN", "program": "dft", "energy_above_hull_meV_per_atom": 0, "magnetic_order": "none"}, "notes_on_the_results": {"notes": ["ε∞ is 4.39 and ε₀ is 16.7, and 1/ε∞ − 1/ε₀, as a mean over directions, is 0.168. The longitudinal polar modes that screen most lie between 33 and 115 meV. One mean stands for them only roughly.", "Electrons, at Γ: their bands are flat in some direction, so they have no mass, and the model doesn't apply.", "Holes, at Γ: the conductivity mass is 2.9, and α uses ⟨√m⟩² = 3.0. Summed over the polar modes, α is 4.54, and with a mean phonon of 59 meV the length √(ħ/2mω) is 4.7 Å. The polaron is bound by 287 meV, and its mass is 10. So heavy a carrier, with so short a length, may really be a small polaron, which this model doesn't describe."]}, "run_times": {"this_property": ["r²SCAN DFPT Γ-point phonons, permittivity and Born charges with their ground state (28 atoms, 36 k-points, 144-point k-mesh for the field's response in a reduced basis): 25 min on 16 vCPUs (Intel Xeon).", "r²SCAN single point with band energies (28 atoms, 24 k-points, bands at 56 k-points): 46 s on 16 vCPUs (Intel Xeon).", "Together these used 7.0 vCPU-hours."]}}